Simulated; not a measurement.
{"formula": "PdPt3Zn7", "space_group": "Cmcm", "property": "Bader charges", "method": {"name": "r²SCAN, with Bader's analysis of the density", "program": "our DFT code", "known_error": "In our tests on over 100 crystals, our DFT code's and VASP's mean charges of an element differed by 0.01 e in the median, and by about 0.3 e at most, in perchlorates, where our DFT code's match a calculation with all the electrons."}, "notes": ["Sites are numbered by element in the order of the structure's list, and are given only where an element's atoms differ by 0.05 e or more.", "A Bader charge is not an oxidation state: in a salt it's usually smaller, and in an alloy it also counts how the atoms share the space.", "Our own script averages the atoms' charges, and gives any maximum of the density on a bond between two like atoms of a non-metal or metalloid to those atoms.", "Electrons between the atoms, as in an electride, count as an atom's unless the density has a maximum there.", "The values leave out spin–orbit coupling."], "structure": {"cell": {"a": 2.8, "b": 21.867, "c": 10.659}, "sites": [["Pd", "4c", 0, 0.0896, 0.25], ["Pt", "4c", 0, 0.229, 0.25], ["Pt", "8f", 0, 0.0861, 0.5464], ["Zn", "4c", 0, 0.406, 0.25], ["Zn", "8f", 0, 0.2012, 0.607], ["Zn", "8f", 0, 0.3395, 0.5971], ["Zn", "8f", 0, 0.4861, 0.6171]], "relaxed_in": "r²SCAN", "starting_structure": "a calculated one from the Alexandria database"}, "values": {"mean_charges_e": {"Pd": -0.49, "Pt": -0.89, "Zn": 0.45}, "charges_of_unlike_sites_e": {"Zn1": 0.53, "Zn2": 0.39, "Zn3": 0.47, "Zn4": 0.46}, "mean_basin_volumes_Å3": {"Pd": 16.6, "Pt": 19.7, "Zn": 12.5}}, "ground_state": {"method": "r²SCAN", "program": "our DFT code", "energy_above_hull_meV_per_atom": 46, "magnetic_order": "none"}, "run_times": {"this_property": ["Our DFT code, r²SCAN single point with Bader charges (22 atoms, 320 k-points): 50 s on 16 vCPUs (Intel Xeon)."]}}